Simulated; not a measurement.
{"formula": "La3Mo4O16F", "space_group": "P-1", "property": "electric field gradients and quadrupole couplings", "method": {"name": "r²SCAN", "program": "dft", "known_error": "In our tests on 74 crystals, 83 quadrupole couplings of various elements lay typically 10% from the measured ones, and within 25% four times in five, though small ones can be far off."}, "notes": ["The gradients are for atoms at rest. Vzz is the tensor's principal value of largest size. A coupling is the size of eQVzz/h, for the isotope's tabulated quadrupole moment Q (Stone, IAEA, INDC(NDS)-0833, 2021). A site's number counts its element's sites in the structure's order.", "The remaining notes are on the crystal's structure and ground state.", "In a wide-gap oxide of Ti, V, Nb, Ta, Mo or W, the gap in r²SCAN is typically 0 to 15% below the measured edge of absorption, by our tests."], "caution": "Some of these results are doubtful; see the notes after them.", "values": {"sites": {"La1": {"Vzz_1e21_V_per_m2": -12.5, "asymmetry": 0.39, "Vzz_axis": "at 30° to its shortest bond (to O)", "isotope": "139La", "quadrupole_coupling_size_MHz": 62.4, "highest_NQR_line_MHz": 13.2}, "La2": {"Vzz_1e21_V_per_m2": 9.7, "asymmetry": 0.79, "Vzz_axis": "at 49° to its shortest bond (to O)", "isotope": "139La", "quadrupole_coupling_size_MHz": 48.3, "highest_NQR_line_MHz": 9.65}, "La3": {"Vzz_1e21_V_per_m2": 8.85, "asymmetry": 0.24, "Vzz_axis": "at 27° to its shortest bond (to O)", "isotope": "139La", "quadrupole_coupling_size_MHz": 44.1, "highest_NQR_line_MHz": 9.39}, "Mo1": {"Vzz_1e21_V_per_m2": -9.23, "asymmetry": 0.89, "isotope": "95Mo", "quadrupole_coupling_size_MHz": 4.91, "highest_NQR_line_MHz": 1.32}, "Mo2": {"Vzz_1e21_V_per_m2": 9.49, "asymmetry": 0.3, "isotope": "95Mo", "quadrupole_coupling_size_MHz": 5.05, "highest_NQR_line_MHz": 1.49}, "Mo3": {"Vzz_1e21_V_per_m2": -8.35, "asymmetry": 0.76, "isotope": "95Mo", "quadrupole_coupling_size_MHz": 4.44, "highest_NQR_line_MHz": 1.22}, "Mo4": {"Vzz_1e21_V_per_m2": -4.78, "asymmetry": 0.61, "isotope": "95Mo", "quadrupole_coupling_size_MHz": 2.55, "highest_NQR_line_MHz": 0.719}, "O1": {"Vzz_1e21_V_per_m2": 2.21, "asymmetry": 0.59, "isotope": "17O", "quadrupole_coupling_size_MHz": 1.37, "highest_NQR_line_MHz": 0.387}, "O2": {"Vzz_1e21_V_per_m2": -2.25, "asymmetry": 0.92, "isotope": "17O", "quadrupole_coupling_size_MHz": 1.39, "highest_NQR_line_MHz": 0.373}, "O3": {"Vzz_1e21_V_per_m2": -2.54, "asymmetry": 0.74, "isotope": "17O", "quadrupole_coupling_size_MHz": 1.57, "highest_NQR_line_MHz": 0.435}, "O4": {"Vzz_1e21_V_per_m2": -2.7, "asymmetry": 0.47, "isotope": "17O", "quadrupole_coupling_size_MHz": 1.67, "highest_NQR_line_MHz": 0.482}, "O5": {"Vzz_1e21_V_per_m2": 2.76, "asymmetry": 0.13, "isotope": "17O", "quadrupole_coupling_size_MHz": 1.71, "highest_NQR_line_MHz": 0.51}, "O6": {"Vzz_1e21_V_per_m2": -3.19, "asymmetry": 0.74, "isotope": "17O", "quadrupole_coupling_size_MHz": 1.98, "highest_NQR_line_MHz": 0.546}, "O7": {"Vzz_1e21_V_per_m2": 2.54, "asymmetry": 0.74, "isotope": "17O", "quadrupole_coupling_size_MHz": 1.57, "highest_NQR_line_MHz": 0.434}, "O8": {"Vzz_1e21_V_per_m2": 2.84, "asymmetry": 0.91, "isotope": "17O", "quadrupole_coupling_size_MHz": 1.76, "highest_NQR_line_MHz": 0.471}, "O9": {"Vzz_1e21_V_per_m2": -1.01, "asymmetry": 0.6, "isotope": "17O", "quadrupole_coupling_size_MHz": 0.628, "highest_NQR_line_MHz": 0.177}, "O10": {"Vzz_1e21_V_per_m2": 3.33, "asymmetry": 0.32, "isotope": "17O", "quadrupole_coupling_size_MHz": 2.06, "highest_NQR_line_MHz": 0.606}, "O11": {"Vzz_1e21_V_per_m2": -2.74, "asymmetry": 0.69, "isotope": "17O", "quadrupole_coupling_size_MHz": 1.7, "highest_NQR_line_MHz": 0.472}, "O12": {"Vzz_1e21_V_per_m2": -2.39, "asymmetry": 0.94, "isotope": "17O", "quadrupole_coupling_size_MHz": 1.48, "highest_NQR_line_MHz": 0.394}, "O13": {"Vzz_1e21_V_per_m2": 2.6, "asymmetry": 0.83, "isotope": "17O", "quadrupole_coupling_size_MHz": 1.61, "highest_NQR_line_MHz": 0.438}, "O14": {"Vzz_1e21_V_per_m2": 2.97, "asymmetry": 0.1, "isotope": "17O", "quadrupole_coupling_size_MHz": 1.84, "highest_NQR_line_MHz": 0.551}, "O15": {"Vzz_1e21_V_per_m2": -2.46, "asymmetry": 0.78, "isotope": "17O", "quadrupole_coupling_size_MHz": 1.52, "highest_NQR_line_MHz": 0.417}, "O16": {"Vzz_1e21_V_per_m2": 1.81, "asymmetry": 0.74, "isotope": "17O", "quadrupole_coupling_size_MHz": 1.12, "highest_NQR_line_MHz": 0.31}, "F": {"Vzz_1e21_V_per_m2": -3.58, "asymmetry": 0.71}}}, "structure": {"cell": {"a": 7.255, "b": 7.461, "c": 14.74, "alpha": 102.36, "beta": 101.33, "gamma": 100.24}, "sites": [["La", "2i", 0.1085, 0.1643, 0.2389], ["La", "2i", 0.2162, 0.7206, 0.3774], ["La", "2i", 0.2797, 0.6555, 0.1052], ["Mo", "2i", 0.1603, 0.4255, 0.8309], ["Mo", "2i", 0.2286, 0.2598, 0.4883], ["Mo", "2i", 0.3089, 0.0918, 0.015], ["Mo", "2i", 0.4003, 0.9246, 0.6715], ["O", "2i", 0.0291, 0.7859, 0.2139], ["O", "2i", 0.0697, 0.2275, 0.5616], ["O", "2i", 0.0915, 0.5448, 0.9321], ["O", "2i", 0.1249, 0.543, 0.7412], ["O", "2i", 0.1429, 0.9613, 0.9081], ["O", "2i", 0.164, 0.4168, 0.4186], ["O", "2i", 0.191, 0.9176, 0.7151], ["O", "2i", 0.2086, 0.0572, 0.3921], ["O", "2i", 0.24, 0.3051, 0.0436], ["O", "2i", 0.2631, 0.9957, 0.1141], ["O", "2i", 0.3346, 0.8928, 0.5466], ["O", "2i", 0.3951, 0.388, 0.8611], ["O", "2i", 0.4349, 0.8498, 0.2765], ["O", "2i", 0.4505, 0.8272, 0.0001], ["O", "2i", 0.4635, 0.3375, 0.5595], ["O", "2i", 0.4752, 0.2444, 0.3], ["F", "2i", 0.2317, 0.4854, 0.2309]], "relaxed_in": "r²SCAN", "starting_structure": "a calculated one from the Materials Project"}, "ground_state": {"method": "r²SCAN", "program": "dft", "energy_above_hull_meV_per_atom": 8, "magnetic_order": "none"}, "notes_on_the_results": {"notes": ["Where the asymmetry is near 1, Vzz's sign and axis say little."]}, "run_times": {"this_property": ["r²SCAN single point with electric field gradients (48 atoms, 60 k-points): 50 s on 16 vCPUs (AMD EPYC)."]}}